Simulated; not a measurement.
{"formula": "SnNb2O6", "space_group": "C2/c", "property": "barrier to an ion's migration", "of": {"ion": "O", "charge": -2, "mechanism": "vacancy", "path": "the easiest"}, "method": {"name": "r²SCAN in a supercell, on paths from nudged elastic bands in the learned potential PET-MAD", "program": "The DFT code, with UPET 0.3.1 and ASE 3.30 for the paths", "known_error": "For doubly charged ions in crystals without moments we have compared only four barriers with measurements, which plain r²SCAN missed by 0.1 to 0.3 eV, three of them too low."}, "notes": ["The barrier is the least energy, above the lowest form of one isolated vacancy, at which the hops that were found join into an endless path. The energy to make the vacancy, its binding to other defects, and zero-point motion are left out.", "The supercell has 108 atoms and repeats every 11.2 Å, with the crystal's lattice held. The vacancy is made by removing O²⁻, against a uniform background charge, so no polaron goes with it.", "The potential's own values and the size corrections come from structures that the learned potential PET-MAD relaxed and DFT didn't. The potential was trained on r²SCAN, and has no notion of charge.", "Each energy has its own size correction, for the strain between the defect and its periodic copies, which the potential finds in a cell of 324 atoms.", "An element's sites are numbered in the order in which the structure lists them.", "Fixed settings of the search for hops, unless a run says otherwise: BFGS relaxes the defect's forms to 0.015 eV/Å or for 150 steps, whichever comes first. A band starts with 5 to 9 images between its ends, and has springs of 1 eV/Å² and the improved tangent. FIRE moves it to 0.3 eV/Å or for 25 steps, and then, with its top image climbing and looser limits for the others, to 0.04 eV/Å or for 80 steps. A band that passes a resting place is split there. A top image that hasn't settled is then moved on its own, by BFGS. A hop is given up if its ends relax to other places, if over 0.12 eV/Å is left on its top image, or if an atom jumps over 2.2 Å between images. In a larger cell BFGS relaxes each form and saddle to 0.01 eV/Å or for 110 steps, with a saddle kept from moving along its band. Any band still running 120 minutes into the search is stopped, and so is any relaxation at 180 minutes.", "Fixed settings of DFT's correction of a hop: it takes up to 10 quasi-Newton steps, which start from the potential's force constants and move no atom over 0.2 Å. They end once the next is predicted to change the energy by under 0.02 eV, or 0.06 after the last that is allowed, and that change is added. A saddle whose first forces reach 0.15 eV/Å (rms) is also tested by a step off it, if any step is left.", "The values leave out spin–orbit coupling.", "The remaining notes are on the crystal's structure and ground state.", "The gap in r²SCAN is typically 20 to 30% too narrow, by our tests."], "caution": "Some of these results are doubtful; see the notes after them.", "values": {"barrier_eV": 0.85, "path_crosses_the_crystal": "along c", "hops_calculated_in_DFT": [{"between": "O1 and O2", "length_Å": 2.88, "saddle_above_the_lowest_form_eV": 0.78}, {"between": "O1 and O2", "length_Å": 2.73, "saddle_above_the_lowest_form_eV": 0.85}], "energy_above_the_lowest_form_eV": {"O1": 0.0, "O2": 0.15}, "neighbours_of_the_moving_ion": {"at_the_limiting_saddle": "1 Nb at 1.82 Å and 1 Sn at 2.39 Å", "nearest_other_atom_there": "O at 2.61 Å", "nearest_Nb_there_had_they_not_moved": "1.64 Å", "nearest_Nb_when_it_is_on_its_lattice_site": "2 at 1.84 to 2.06 Å"}, "size_correction_in_the_barrier_eV": 0.03, "by_the_learned_potential_alone": {"barrier_eV": 0.87, "energies_along_the_limiting_hop_without_size_correction_eV": [0.0, 0.48, 0.84, 0.77, 0.62, 0.35, 0.1], "limiting_hop_bows_by_Å": 0.2}}, "structure": {"cell": {"a": 17.168, "b": 4.892, "c": 5.586, "beta": 91.39}, "sites": [["Sn", "4e", 0, 0.2273, 0.25], ["Nb", "8f", 0.1699, 0.2407, 0.6749], ["O", "8f", 0.0729, 0.0804, 0.5929], ["O", "8f", 0.1435, 0.4602, 0.9269], ["O", "8f", 0.2191, 0.0609, 0.3508]], "relaxed_in": "r²SCAN", "starting_structure": "a measured one from the Crystallography Open Database"}, "ground_state": {"method": "r²SCAN", "program": "dft", "energy_above_hull_meV_per_atom": 0, "magnetic_order": "none"}, "notes_on_the_results": {"notes": ["As the potential relaxes it, without DFT, the vacancy is lowest at O1. It is 0.14 eV higher at O2 and 0.64 eV higher at O3.", "On the potential's vacancy and saddle, r²SCAN found forces of 0.14 eV/Å (rms). Relaxing them in r²SCAN moved atoms by up to 0.11 Å. That took 1 step for the vacancy and 1 step for the saddle.", "By the potential alone, on structures that it relaxed and with its size corrections, joining hops into one network in the bc plane takes 0.30 eV more than its own easiest path.", "Joining hops into one network in all three directions takes 1.78 eV, by a calculation that rests partly on structures which only the potential relaxed.", "In the supercell the potential has 0.84 eV for the saddle that limits its own easiest path, and on the same structures, with no atom moved, a second potential, PET-OMat, has 0.71 eV.", "The search follows a limited number of forms and hops, and can miss a lower path. Of 22 candidate hops, 12 were followed to a saddle."]}, "run_times": {"this_property": ["The learned potential PET-MAD, relaxations and nudged elastic bands for a vacancy's hops (107 atoms, at least 12 paths, minima and saddles relaxed again with 323 atoms): 18 min on 16 vCPUs (Intel Xeon).", "The learned potential PET-MAD, finite-difference Hessian to precondition DFT's steps, 4 runs (107 atoms): 1.8 min each on 4 vCPUs (Intel Xeon), summing to 7.2 min.", "r²SCAN single point, 9 runs (107 atoms, 1 k-point, charged cell): 64 s to 1.8 min each on 4 vCPUs (AMD EPYC), summing to 13 min.", "Together these used 6.2 vCPU-hours."]}}